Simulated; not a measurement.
{"formula": "Sb8S3", "space_group": "R-3m", "property": "band gap", "method": {"name": "HSE06, without phonons or spin–orbit coupling, but for the values that name the coupling", "program": "dft", "known_error": "In our tests HSE06 closed several narrow gaps, of up to 0.3 eV, and an optical one of 0.75 eV. A zero can also be false where the real crystal has a lower symmetry."}, "notes": ["The calculation keeps the crystal's symmetry, so it could miss a gap that needs orbitals or charges to order, or atoms to pair."], "caution": "The crystal's structure or ground state is in some doubt; see the notes after the results.", "structure": {"cell": {"a": 4.148, "c": 61.63}, "sites": [["Sb", "6c", 0, 0, 0.0873], ["Sb", "6c", 0, 0, 0.1795], ["Sb", "6c", 0, 0, 0.36], ["Sb", "6c", 0, 0, 0.4463], ["S", "3a", 0, 0, 0], ["S", "6c", 0, 0, 0.2854]], "relaxed_in": "r²SCAN+rVV10", "starting_structure": "a calculated one from the Alexandria database"}, "values": {"band_gap_eV": 0.0, "band_gap_with_spin_orbit_eV": 0.0}, "ground_state": {"method": "r²SCAN+rVV10", "program": "dft", "energy_above_hull_meV_per_atom": 59, "band_gap_eV": 0.0, "band_gap_with_spin_orbit_eV": 0.0, "magnetic_order": "none"}, "notes_on_the_results": {"notes": ["The valence and conduction bands overlap, by at least 0.05 eV.", "When HSE06 is made self-consistent with spin–orbit coupling, any gap is still under 0.05 eV.", "The remaining notes are on the crystal's structure and ground state.", "The ground state's bands, in r²SCAN+rVV10, touch or overlap only slightly, and that functional can close a real gap."]}, "run_times": {"this_property": ["HSE06 single point with band energies (11 atoms, 49 k-points, bands at 9 k-points): 50 s on 16 vCPUs (AMD EPYC).", "HSE06+SOC single point with band energies (11 atoms, 49 k-points, bands at 4 k-points): 3.2 min on 32 vCPUs (AMD EPYC).", "Together these used 1.9 vCPU-hours."]}}